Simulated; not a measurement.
{"formula": "LaHfNi10", "space_group": "Pmmm", "property": "electric field gradients and quadrupole couplings", "method": {"name": "r²SCAN", "program": "our DFT code", "known_error": "In our tests on 74 crystals, none a known magnet or with a U, 83 quadrupole couplings lay typically 10% from the measured ones, but small ones can be far off, and in four salts with nearly degenerate d orbitals Fe's Mössbauer splittings were mostly 1.6 to 3 times too large."}, "notes": ["The gradients are for atoms at rest. Vzz is the tensor's principal value of largest size. A coupling is the size of eQVzz/h, for the isotope's tabulated quadrupole moment Q (Stone, IAEA, INDC(NDS)-0833, 2021). A site's number counts its element's sites in the structure's order.", "Spin–orbit coupling is left out, which can move the gradients at and beside Hf. In our tests it moved some heavy elements' by next to nothing, and Bi's in Bi₂Se₃ by over half.", "The gradients are those of the magnetic state, whose order, uneven filling of the orbitals or slight distortion can give a site a gradient or an asymmetry that the structure's symmetry forbids. Where it makes a site's atoms differ, the largest is given. An NQR line leaves out the hyperfine field of that order, which would split it.", "The remaining notes are on the crystal's structure and ground state.", "r²SCAN can give a metal moments that are too large, or that the real one lacks, and can choose the wrong order."], "caution": "Some of these results are doubtful; see the notes after them.", "values": {"sites": {"La": {"Vzz_1e21_V_per_m2": 7.57, "asymmetry": 0.4, "Vzz_axis": "along a", "isotope": "139La", "quadrupole_coupling_size_MHz": 37.7, "highest_NQR_line_MHz": 7.94}, "Hf": {"Vzz_1e21_V_per_m2": 24.6, "asymmetry": 0.17, "isotope": "177Hf", "quadrupole_coupling_size_MHz": 2004, "highest_NQR_line_MHz": 428}, "Ni1": {"Vzz_1e21_V_per_m2": -1.24, "asymmetry": 0.99, "isotope": "61Ni", "quadrupole_coupling_size_MHz": 4.87, "highest_NQR_line_MHz": 2.8}, "Ni2": {"Vzz_1e21_V_per_m2": -3.75, "asymmetry": 0.42, "isotope": "61Ni", "quadrupole_coupling_size_MHz": 14.7, "highest_NQR_line_MHz": 7.56}, "Ni3": {"Vzz_1e21_V_per_m2": 0.85, "asymmetry": 0.11, "isotope": "61Ni", "quadrupole_coupling_size_MHz": 3.32, "highest_NQR_line_MHz": 1.66}, "Ni4": {"Vzz_1e21_V_per_m2": 0.69, "asymmetry": 0.44, "isotope": "61Ni", "quadrupole_coupling_size_MHz": 2.72, "highest_NQR_line_MHz": 1.4}, "Ni5": {"Vzz_1e21_V_per_m2": -1.82, "asymmetry": 0.66, "isotope": "61Ni", "quadrupole_coupling_size_MHz": 7.13, "highest_NQR_line_MHz": 3.82}}}, "structure": {"cell": {"a": 3.924, "b": 4.803, "c": 8.388}, "sites": [["La", "1a", 0, 0, 0], ["Hf", "1g", 0, 0.5, 0.5], ["Ni", "1d", 0.5, 0, 0.5], ["Ni", "1f", 0.5, 0.5, 0], ["Ni", "2q", 0, 0, 0.3436], ["Ni", "2r", 0, 0.5, 0.1827], ["Ni", "4v", 0.5, 0.2578, 0.2637]], "relaxed_in": "r²SCAN", "starting_structure": "a calculated one, made by putting other elements into a structure from the Materials Project or the Crystallography Open Database and relaxing it with the learned potential PET-OMat"}, "ground_state": {"method": "r²SCAN", "program": "our DFT code", "energy_above_hull_meV_per_atom": 38, "magnetic_order": "ferromagnetic"}, "notes_on_the_results": {"notes": ["The gradient at Ni1, Ni2, Ni3, Ni4 and Ni5 is less sure than the known error says. In our repeats of gradients over 0.3 × 10²¹ V/m² that passed our other checks, our DFT code's and VASP's sizes differed by over a quarter at 17 of 48 sites of Ni and 12 of 44 of Ir, against 4% of all others.", "At Hf, Ni1, Ni2, Ni3, Ni4 and Ni5, a coarser mesh of k-points may change the gradient by up to a quarter, or by 0.04 × 10²¹ V/m² where it is small.", "Where the asymmetry is near 1, Vzz's sign and axis say little."]}, "run_times": {"this_property": ["Our DFT code, r²SCAN single point with electric field gradients, 2 runs (12 atoms, spin-polarised): 30 s (550 k-points) and 2.6 min (1,120 k-points) on 16 vCPUs."]}}